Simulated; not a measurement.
{"material": "amorphous SiO₂/largely crystalline HfO₂ with an oxide layer of 50% Be and 50% C, at 3.6×10¹⁴ cations/cm²", "family": "thinner and thicker dipole layers between amorphous silica and largely crystalline hafnia", "design": {"dopant": "Be", "codopant": "C", "share": 50, "cations": 4}, "added_cations_1e14_per_cm2": {"Be": 1.81, "C": 1.81}, "method": "Learned potentials made this structure. NEP89 quenched the two films, and PET-MAD relaxed them, and then, with every mass set to 25 u, melted the middle of the stack at 5000 K, held it at 3200 K for 4.5 ps, cooled it to 1400 K in 9 ps and then to 100 K, and relaxed it. r²SCAN at 500 eV (PAW, Γ point, dipole correction) then relaxed it for up to 12 steps, towards 0.12 eV/Å. Atoms tagged 0 stayed where the potentials put them, and those tagged 2 moved as one body. The undoped stacks' and crystalline oxides' values were calculated beforehand in the DFT code, with the same PAW files. A threshold shift is the vacuum step of a blank, which is the same stack with a layer of HfO₂, less this stack's. In trials with C alone, at eight cations a cell, no chain of bonds joined the silica to the hafnia in 12 of 16 cells. The shift of such a cell is that of two separate faces with the oxide between them, and not of a bonded gate stack. About half of the carbon was free CO₂. The blank's layer has as many cations as this one. What HSE06 adds to the blank is taken from a blank with eight. No cell was tested for whether bonds still join the silica to the hafnia.", "check_against_measurements": "At this dose the method failed its check. With La, Al and Y, mean shifts from the blank were 0.165 V off, where predicting no shift gives 0.166, though the three came out in the measured order. From the stack with no layer, which wasn't the check's zero, they were 0.05 V off. The measured values were interpolated or scaled from other doses, and the other elements and quantities are unchecked at this one. No measured shift was compared for Be. No measured shift was compared for C.", "limits": "There is no silicon channel, gate metal or fixed charge, and the layer was put at the interface by hand. The potentials have no explicit long-range electrostatics. PET-MAD's energies favour large dipoles more than r²SCAN's do, so it probably exaggerates differences between layers. The slab's free faces can set its gap. The melt's height is fixed by an assumed volume for each oxide, which the added thickness mostly repeats.", "note": "This is one small glass. Its step scatters from glass to glass by 0.6 to 1.2 V, depending on the layer, so only the mean of many is a prediction. A state's shares are as the DFT code divides it among the atoms, and another division would give other shares.", "zero_of_the_shifts": "The blank only adds HfO₂ to HfO₂, which should shift nothing, yet its vacuum step lies 0.21 ± 0.05 V from that of the stack with no layer, for an unknown cause. So the zero of these shifts is unsure by about that much, and those from the blank were mostly more negative than the measured ones. This layer's mean shift is negative from the blank and positive from the stack with no layer, so the calculation doesn't show which way it moves a threshold.", "threshold_shift_of_all_cells_V": {"mean": -0.078, "standard_error": 0.097, "cells": 120, "mean_from_the_stack_with_no_layer": 0.145}, "r2SCAN": {"vacuum_step_hafnia_less_silica_eV": -2.679, "slab_gap_eV": 3.573, "highest_filled_state_shares": {"Si": 0.03, "O": 0.94, "Hf": 0.01, "Be": 0.02, "C": 0.0}, "lowest_empty_state_shares": {"Si": 0.0, "O": 0.4, "Hf": 0.6, "Be": 0.0, "C": 0.0}, "threshold_shift_V": 1.518, "largest_force_left_eV_per_angstrom": 0.833, "dopants": {"Be": {"effective_coordination_number": 3.28, "oxygen_bond_angstrom": 1.569, "share_of_its_oxygens_on_Si": 0.33, "share_of_its_oxygens_on_Hf": 0.83}, "C": {"effective_coordination_number": 2.91, "oxygen_bond_angstrom": 1.284, "share_of_its_oxygens_on_Si": 0.0, "share_of_its_oxygens_on_Hf": 1.0}}, "Si_O_Si_bridges": 44, "oxygens_on_one_Si": 8, "O_O_bonds": 0}, "structure_from_the_learned_potentials": {"cell_angstrom": [10.5, 10.5, 28.0], "elements": "Si Si O O Si O O Si O Si Si Si O O O O Si Si O O O O Si O O O O O Si O Si O O O O O Si O Si O Si O O O O O O O O O Si O Si Si Si Si O Si O O O O O Si Si O O O O O O Si O Hf O Hf O O O O O O O O O Hf O Hf Hf O O O O O O Hf Hf O Hf Hf O O O O O O Hf Hf O Hf Hf Hf O O Hf O Hf O O Hf O Hf O O Hf Hf O Hf O O O O O O Hf O O O O Hf O Hf O O O Be Be O C C O O O O", "tags": "0110000100011010001011010101101001010110101110000001011100011110110101012221211111212112122112121111211222211121222122222222121122211122112211111111111111", "positions_angstrom": [[4.136, 7.156, 6.478], [7.903, 9.72, 12.438], [7.775, 2.847, 11.426], [8.192, 3.64, 8.796], [0.783, 10.255, 6.13], [3.46, 0.611, 9.162], [5.888, 6.121, 8.696], [4.039, 5.431, 12.624], [10.328, 5.417, 8.074], [1.398, 2.364, 6.623], [1.23, 7.497, 6.049], [6.693, 7.006, 12.498], [9.271, 9.746, 13.244], [1.045, 3.868, 6.199], [2.74, 2.738, 10.306], [9.166, 0.664, 8.995], [3.33, 0.616, 7.554], [4.938, 7.411, 9.093], [5.217, 6.516, 12.849], [4.761, 0.127, 7.015], [7.095, 0.621, 12.569], [7.71, 5.879, 13.131], [5.347, 4.935, 7.674], [2.024, 10.28, 14.334], [4.253, 4.158, 8.583], [6.932, 8.521, 13.047], [7.31, 9.97, 7.23], [2.4, 5.234, 9.834], [8.591, 7.779, 10.637], [4.71, 5.647, 6.358], [8.73, 3.547, 10.325], [0.608, 2.029, 8.004], [0.932, 1.259, 5.494], [1.087, 0.622, 10.195], [3.703, 7.352, 8.036], [4.418, 4.499, 11.308], [5.804, 9.42, 7.299], [2.974, 0.781, 11.975], [9.149, 5.707, 12.368], [8.168, 1.87, 6.849], [10.49, 1.481, 9.391], [9.794, 10.191, 6.726], [8.484, 2.33, 14.11], [8.281, 9.348, 10.892], [2.655, 6.236, 12.247], [0.265, 6.257, 5.605], [1.03, 7.616, 7.678], [5.348, 8.243, 6.231], [2.071, 10.156, 7.148], [5.714, 8.797, 8.802], [7.937, 3.423, 7.222], [10.114, 2.719, 10.337], [8.584, 0.428, 7.473], [2.603, 1.143, 10.434], [3.519, 4.098, 10.01], [2.543, 6.618, 10.669], [6.418, 3.913, 7.046], [10.377, 4.962, 6.512], [2.784, 7.264, 5.621], [4.006, 7.365, 10.435], [1.147, 7.237, 10.156], [9.05, 5.008, 10.894], [10.095, 4.815, 13.309], [0.256, 6.779, 8.843], [2.385, 1.085, 13.462], [7.1, 7.08, 10.898], [2.973, 2.084, 6.925], [9.299, 7.454, 9.232], [0.846, 8.879, 5.278], [9.52, 7.218, 11.892], [8.918, 4.305, 6.267], [7.379, 2.19, 12.85], [3.571, 0.337, 22.658], [10.191, 7.334, 21.194], [6.057, 2.085, 20.894], [4.856, 3.161, 14.906], [6.055, 5.584, 20.901], [2.352, 0.001, 19.063], [9.534, 6.191, 18.231], [9.147, 2.054, 16.668], [7.235, 7.488, 19.322], [2.247, 3.974, 18.338], [0.806, 9.083, 20.902], [6.374, 2.011, 16.154], [0.804, 5.585, 20.907], [3.825, 5.368, 18.247], [0.426, 4.165, 16.048], [2.278, 2.085, 22.286], [5.425, 2.398, 17.922], [8.82, 3.833, 22.663], [8.78, 2.09, 20.698], [3.848, 4.551, 13.944], [8.118, 0.086, 18.281], [3.533, 2.092, 20.702], [7.292, 3.598, 18.511], [10.191, 3.835, 21.191], [8.78, 2.321, 18.613], [6.14, 8.306, 16.948], [10.319, 3.262, 14.453], [1.842, 1.799, 18.71], [6.056, 9.084, 20.899], [6.702, 6.143, 17.078], [3.594, 1.678, 17.424], [3.532, 9.083, 20.705], [3.569, 3.834, 22.66], [8.778, 5.584, 20.706], [2.277, 5.583, 22.291], [2.81, 8.54, 18.674], [3.382, 9.126, 16.926], [7.771, 5.719, 18.785], [2.277, 9.083, 22.289], [9.832, 0.035, 17.087], [8.82, 0.337, 22.652], [8.818, 7.334, 22.664], [7.526, 9.083, 22.287], [4.865, 3.912, 19.176], [10.194, 0.335, 21.185], [6.378, 3.833, 22.712], [3.528, 5.584, 20.704], [7.528, 2.085, 22.283], [3.568, 7.334, 22.659], [4.944, 0.335, 21.188], [6.381, 0.336, 22.712], [1.128, 3.833, 22.718], [0.672, 5.187, 17.701], [7.526, 5.583, 22.289], [4.486, 7.382, 19.111], [2.86, 0.284, 16.099], [1.131, 0.336, 22.712], [1.128, 7.336, 22.722], [6.378, 7.335, 22.715], [8.413, 0.031, 15.602], [5.456, 0.386, 19.005], [10.376, 0.878, 18.971], [4.94, 3.834, 21.187], [8.78, 9.081, 20.704], [10.181, 3.69, 19.004], [4.613, 6.677, 16.65], [0.806, 2.086, 20.899], [4.941, 7.332, 21.188], [1.147, 1.033, 16.787], [6.673, 9.28, 18.687], [10.14, 8.864, 15.735], [2.129, 6.574, 18.308], [0.599, 6.91, 16.214], [9.158, 9.585, 14.679], [7.916, 1.559, 15.637], [0.619, 8.702, 17.64], [5.794, 7.05, 16.877], [0.33, 8.06, 16.526], [1.212, 2.201, 13.55], [4.663, 3.993, 16.737], [3.614, 1.612, 14.523], [6.1, 2.945, 13.424]]}, "structure_after_r2SCAN": {"cell_angstrom": [10.5, 10.5, 28.0], "elements": "Si Si O O Si O O Si O Si Si Si O O O O Si Si O O O O Si O O O O O Si O Si O O O O O Si O Si O Si O O O O O O O O O Si O Si Si Si Si O Si O O O O O Si Si O O O O O O Si O Hf O Hf O O O O O O O O O Hf O Hf Hf O O O O O O Hf Hf O Hf Hf O O O O O O Hf Hf O Hf Hf Hf O O Hf O Hf O O Hf O Hf O O Hf Hf O Hf O O O O O O Hf O O O O Hf O Hf O O O Be Be O C C O O O O", "tags": "0110000100011010001011010101101001010110101110000001011100011110110101012221211111212112122112121111211222211121222122222222121122211122112211111111111111", "positions_angstrom": [[4.136, 7.156, 6.478], [7.975, 9.71, 12.46], [7.746, 2.794, 11.316], [8.192, 3.64, 8.796], [0.783, 10.255, 6.13], [3.46, 0.611, 9.162], [5.888, 6.121, 8.696], [4.076, 5.445, 12.61], [10.328, 5.417, 8.074], [1.398, 2.364, 6.623], [1.23, 7.497, 6.049], [6.729, 7.024, 12.506], [9.39, 9.665, 13.182], [1.045, 3.868, 6.199], [2.773, 2.718, 10.349], [9.166, 0.664, 8.995], [3.33, 0.616, 7.554], [4.938, 7.411, 9.093], [5.255, 6.522, 12.85], [4.761, 0.127, 7.015], [7.252, 0.648, 12.68], [7.763, 5.913, 13.138], [5.347, 4.935, 7.674], [2.178, 10.402, 14.46], [4.253, 4.158, 8.583], [6.972, 8.537, 13.062], [7.31, 9.97, 7.23], [2.404, 5.207, 9.859], [8.592, 7.799, 10.62], [4.71, 5.647, 6.358], [8.75, 3.548, 10.305], [0.608, 2.029, 8.004], [0.932, 1.259, 5.494], [1.089, 0.616, 10.195], [3.703, 7.352, 8.036], [4.446, 4.506, 11.304], [5.804, 9.42, 7.299], [3.002, 0.686, 11.946], [9.197, 5.742, 12.366], [8.168, 1.87, 6.849], [10.496, 1.477, 9.388], [9.794, 10.191, 6.726], [8.75, 2.497, 13.912], [8.273, 9.366, 10.889], [2.682, 6.234, 12.255], [0.265, 6.257, 5.605], [1.03, 7.616, 7.678], [5.348, 8.243, 6.231], [2.071, 10.156, 7.148], [5.714, 8.797, 8.802], [7.937, 3.423, 7.222], [10.136, 2.725, 10.328], [8.584, 0.428, 7.473], [2.607, 1.125, 10.433], [3.535, 4.081, 10.018], [2.549, 6.602, 10.672], [6.418, 3.913, 7.046], [10.377, 4.962, 6.512], [2.784, 7.264, 5.621], [4.008, 7.352, 10.435], [1.151, 7.211, 10.158], [9.065, 4.985, 10.928], [10.22, 4.947, 13.308], [0.256, 6.779, 8.843], [2.547, 1.113, 13.44], [7.106, 7.096, 10.9], [2.973, 2.084, 6.925], [9.3, 7.47, 9.217], [0.846, 8.879, 5.278], [9.538, 7.24, 11.85], [8.918, 4.305, 6.267], [7.532, 2.237, 12.809], [4.357, 0.798, 22.334], [10.977, 7.796, 20.871], [6.843, 2.547, 20.571], [5.027, 3.269, 14.867], [6.841, 6.046, 20.578], [3.119, 0.482, 18.4], [10.347, 6.61, 17.942], [9.746, 2.495, 16.301], [8.091, 7.996, 18.953], [3.029, 4.38, 17.966], [1.592, 9.544, 20.579], [6.972, 2.236, 16.072], [1.589, 6.047, 20.584], [4.653, 5.758, 17.842], [1.043, 4.543, 15.785], [3.064, 2.547, 21.963], [6.064, 2.734, 17.697], [9.606, 4.295, 22.34], [9.566, 2.552, 20.375], [3.898, 4.551, 13.936], [8.787, 0.548, 18.033], [4.319, 2.554, 20.379], [8.087, 4.082, 18.283], [10.977, 4.296, 20.868], [9.479, 2.739, 18.292], [7.018, 8.683, 16.534], [10.635, 3.429, 14.45], [2.43, 2.333, 18.316], [6.842, 9.545, 20.576], [7.491, 6.513, 16.769], [4.281, 2.187, 16.855], [4.318, 9.544, 20.382], [4.355, 4.296, 22.337], [9.564, 6.045, 20.383], [3.063, 6.045, 21.968], [3.647, 8.94, 18.345], [4.344, 9.467, 16.659], [8.556, 6.184, 18.467], [3.063, 9.545, 21.966], [10.506, 0.401, 16.823], [9.606, 0.799, 22.33], [9.604, 7.796, 22.341], [8.312, 9.545, 21.964], [5.651, 4.378, 18.872], [10.98, 0.797, 20.862], [7.164, 4.295, 22.389], [4.314, 6.045, 20.381], [8.314, 2.547, 21.96], [4.354, 7.795, 22.336], [5.73, 0.797, 20.865], [7.167, 0.798, 22.389], [1.914, 4.295, 22.395], [1.46, 5.612, 17.339], [8.312, 6.045, 21.966], [5.39, 7.905, 18.775], [3.346, 0.502, 16.042], [1.917, 0.797, 22.389], [1.914, 7.798, 22.399], [7.164, 7.797, 22.392], [9.001, 0.362, 15.459], [6.097, 0.811, 18.715], [11.082, 1.247, 18.71], [5.726, 4.296, 20.864], [9.566, 9.542, 20.381], [11.03, 4.02, 18.645], [5.432, 7.103, 16.286], [1.592, 2.548, 20.576], [5.727, 7.794, 20.865], [1.672, 1.636, 16.53], [7.319, 9.668, 18.285], [10.441, 9.007, 15.713], [2.974, 6.999, 17.966], [1.461, 7.334, 15.868], [9.513, 9.73, 14.599], [8.39, 1.839, 15.409], [1.538, 9.235, 17.138], [6.623, 7.44, 16.501], [1.029, 8.434, 16.198], [1.427, 2.283, 13.499], [5.384, 4.434, 16.46], [3.888, 1.619, 14.329], [6.264, 2.999, 13.427]]}, "run_times": ["melt and quench of 2 cells with the learned potential PET-MAD, 64 runs (154 atoms): 2,190 to 4,213 s each on 4 vCPUs (AMD EPYC, Intel Xeon).", "r²SCAN relaxation, 121 runs (154 atoms): 111 to 4,008 s each on 16 vCPUs (AMD EPYC, Intel Xeon).", "HSE06 single point, 4 runs (154 atoms): 328 to 388 s each on 16 vCPUs (AMD EPYC)."]}